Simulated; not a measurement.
{"formula": "CoNi3Cu", "space_group": "R3m", "property": "band gap", "method": {"name": "HSE06, without phonons or spin–orbit coupling", "program": "dft", "known_error": "In our tests HSE06 closed several narrow gaps, of up to 0.3 eV, and an optical one of 0.75 eV. A zero can also be false where the real crystal has a lower symmetry."}, "notes": ["The remaining notes are on the crystal's structure and ground state.", "r²SCAN puts the magnetic metals Cr, Fe and Co too low in energy beside many of their compounds, so one that has been made can seem unstable, most of all where that element is among its competing phases.", "r²SCAN can give a metal moments that are too large, or that the real one lacks, and can choose the wrong order."], "caution": "The crystal's structure or ground state is in some doubt; see the notes after the results.", "structure": {"cell": {"a": 2.465, "c": 30.481}, "sites": [["Co", "3a", 0, 0, 0], ["Ni", "3a", 0, 0, 0.2014], ["Ni", "3a", 0, 0, 0.3992], ["Ni", "3a", 0, 0, 0.6008], ["Cu", "3a", 0, 0, 0.8007]], "relaxed_in": "r²SCAN", "starting_structure": "a calculated one from the Alexandria database"}, "values": {"band_gap_eV": 0.0}, "ground_state": {"method": "r²SCAN", "program": "dft", "energy_above_hull_meV_per_atom": 32, "band_gap_eV": 0.0, "magnetic_order": "ferromagnetic", "kind_of_order_is_decided_in_this_method": false}, "notes_on_the_results": {"notes": ["Neither spin has a gap at the Fermi level in HSE06.", "The remaining notes are on the crystal's structure and ground state.", "The magnetic order is undecided, since the lowest states are too close to rank with confidence."]}, "run_times": {"this_property": ["HSE06 single point with band energies (5 atoms, 289 k-points, bands at 5 k-points, spin-polarised): 74 s on 16 vCPUs (AMD EPYC).", "HSE06 single point (5 atoms, 289 k-points, spin-polarised): 30 s on 16 vCPUs (AMD EPYC).", "Together these used 28 vCPU-minutes."]}}